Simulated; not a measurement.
{"formula": "Mg6InBi", "space_group": "P4/mmm", "property": "Bader charges", "method": {"name": "r²SCAN, with Bader's analysis of the density", "program": "our DFT code", "known_error": "In our tests on over 100 crystals, our DFT code's and VASP's mean charges of an element differed by 0.01 e in the median, and by about 0.3 e at most, in perchlorates, where our DFT code's match a calculation with all the electrons."}, "notes": ["Sites are numbered by element in the order of the structure's list, and are given only where an element's atoms differ by 0.05 e or more.", "A Bader charge is not an oxidation state: in a salt it's usually smaller, and in an alloy it also counts how the atoms share the space.", "Our own script averages the atoms' charges, and gives any maximum of the density on a bond between two like atoms of a non-metal or metalloid to those atoms.", "Electrons between the atoms, as in an electride, count as an atom's unless the density has a maximum there.", "The values leave out spin–orbit coupling."], "structure": {"cell": {"a": 4.498, "c": 9.083}, "sites": [["Mg", "1a", 0, 0, 0], ["Mg", "1b", 0, 0, 0.5], ["Mg", "4i", 0, 0.5, 0.2369], ["In", "1c", 0.5, 0.5, 0], ["Bi", "1d", 0.5, 0.5, 0.5]], "relaxed_in": "r²SCAN", "starting_structure": "a calculated one from the Alexandria database"}, "values": {"mean_charges_e": {"Mg": 1.08, "In": -3.84, "Bi": -2.61}, "charges_of_unlike_sites_e": {"Mg1": 1.2, "Mg2": 0.93, "Mg3": 1.08}, "mean_basin_volumes_Å3": {"Mg": 11.8, "In": 59.4, "Bi": 53.7}}, "ground_state": {"method": "r²SCAN", "program": "our DFT code", "energy_above_hull_meV_per_atom": 39, "magnetic_order": "none"}, "run_times": {"this_property": ["Our DFT code, r²SCAN single point with Bader charges (8 atoms, 486 k-points): 21 s on 4 vCPUs (AMD EPYC)."]}}